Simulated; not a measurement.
{"formula": "SrSe3", "space_group": "Pc", "property": "refractive index and optical absorption", "method": {"name": "r²SCAN+rVV10 by independent particles, moved to HSE06's gap, without excitons, local fields, phonons or spin–orbit coupling", "program": "dft", "known_error": "In our tests on 54 crystals with direct gaps over 1.2 eV, it missed the refractive index measured below the gap by 3% on average, while Abbe numbers were about a quarter too high, and absorption near the edge was often only half the measured."}, "notes": ["Local fields, which are strong in a molecule or a molecular ion, would lower the index most along its bonds, and can halve the birefringence.", "The onsets share the error of HSE06's gap. In our tests on 150 semiconductors to which it gave 1 to 4 eV, HSE06 missed the measured gap by 0.3 eV on average, and was up to about 1 eV too narrow in ionic ones.", "Coordinates of k are in the reciprocal axes of the conventional cell."], "caution": "The crystal's structure or ground state is in some doubt; see the notes after the results.", "values": {"refractive_index_at_long_wavelengths": 2.76, "electronic_permittivity": 7.79, "refractive_index_at_589_nm": 3.21, "refractive_index_at_589_nm_by_polarisation": {"nearly perpendicular to the ab plane": 2.76, "along b": 2.75, "at 4° from a": 4.12}, "birefringence_at_long_wavelengths": 0.827, "birefringence_at_589_nm": 1.362, "abbe_number": null, "onset_of_direct_absorption_at_1_per_μm_eV": 1.37, "onset_above_band_gap_eV": 0.1, "onset_of_direct_absorption_at_10_per_μm_eV": 2.03, "direct_absorption_at_589_nm_per_μm": 12, "efficiency_of_an_ideal_solar_cell_0.5_μm_thick_by_direct_absorption_percent": 30.6}, "structure": {"cell": {"a": 5.279, "b": 7.351, "c": 7.458, "beta": 128.67}, "sites": [["Sr", "2a", 0, 0.2412, 0], ["Se", "2a", 0.0123, 0.2088, 0.4639], ["Se", "2a", 0.3176, 0.4052, 0.7881], ["Se", "2a", 0.607, 0.1036, 0.4906]], "relaxed_in": "r²SCAN+rVV10", "starting_structure": "a calculated one from the Alexandria database"}, "ground_state": {"method": "r²SCAN+rVV10", "program": "dft", "energy_above_hull_meV_per_atom": 45, "magnetic_order": "none"}, "notes_on_the_results": {"notes": ["Every transition is moved up by 0.54 eV, which makes the least direct gap 1.31 eV, as in HSE06. The band gap in HSE06 is 1.27 eV, and without phonons nothing is absorbed between the two.", "The transition across r²SCAN+rVV10's least direct gap, at the zone-boundary point k = (0.5, 0, 0), is weak: its Kane energy 2|p|²/m is 0.14 eV, as a mean over polarisations. The first transition at that point whose mean Kane energy is 1 eV or more lies 0.11 eV higher.", "Some polarisation reaches 1 per μm at 1.34 eV, and at 1.81 eV all of them do, a spread of 0.47 eV. The first polarisation lies at 4° from a and the last perpendicular to the ab plane, 87° apart.", "Up to 8 eV, the mean ε₂, smoothed by 0.1 eV, has 5 peaks, of which the lowest in energy and the most prominent are 5.7 at 2.3 eV, 6.8 at 4.2 eV, 5.7 at 5.4 eV and 7.8 at 6.9 eV.", "Light of 589 nm lies above the direct gap, so the index there is the real part of a complex one, which we haven't tested and which can change fast with the wavelength. The mean index doesn't rise from 656 nm to 486, where it is 3.14 and 2.61, so it has no Abbe number.", "The mean indices, the absorption, its onsets and the efficiency are from n and k averaged over the three principal polarisations, whose permittivities are the eigenvalues of the complex tensor. The electronic permittivity is the mean of those eigenvalues in the static limit, and so needn't be the mean index squared. At 589 nm the three polarisations have indices of 2.75, 2.77 and 4.11, and coefficients 4πk/λ of 2.6, 2.6 and 31 per μm. The onsets that are given for single polarisations are for linear ones, which needn't be these. Where the polarisations differ much, a real film or powder can be far from their mean, depending on its grains' size and orientation.", "Sunlight (AM1.5G) offers 36.7 mA/cm² above the band gap of 1.27 eV, of which a film 500 nm thick on a mirror, with no reflection at its front, absorbs 34.1. With only the radiative loss of a perfect absorber with that gap, a film's efficiency would be 30.6%.", "The remaining notes are on the crystal's structure and ground state.", "Another structure of this formula, one built by analogy with a form of BaSe₃, in space group P-42_1m, lies 13 meV per atom below the crystal.", "At its size, the gap in r²SCAN+rVV10 is typically 20 to 40% too narrow, by our tests, and can be under half the real one."]}, "run_times": {"this_property": ["HSE06 single point with band energies (8 atoms, 72 k-points, bands at 2 k-points): 31 s on 16 vCPUs (AMD EPYC).", "r²SCAN+rVV10 single point with independent-particle optics (8 atoms, 90 k-points, 109 bands, k·p interpolation between the k-points): 67 s on 4 vCPUs (AMD EPYC).", "r²SCAN+rVV10 single point with independent-particle optics (8 atoms, 90 k-points, 1 k-point for the optics, 23 empty bands): 42 s on 4 vCPUs (AMD EPYC).", "Together these used 16 vCPU-minutes."]}}